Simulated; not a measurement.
{"material": "Cmc2₁ WP₂(111) on Imm2 Cu₂GeTe₃(010)", "family": "joints between two conductors", "design": {"substrate": "Cu2GeTe3", "film": "WP2", "fit": 1}, "method": "One abrupt interface between two stoichiometric slabs in vacuum, at 0 K, with the film strained to the substrate. Indices are on the axes of each space group's standard setting. Each crystal was relaxed beforehand in r²SCAN+rVV10 in VASP. The learned potential PET-MAD ranked its faces and endings, and with D3 chose the arrangement, and but for magnetic metals and some other magnets set the film's thinning and inner displacements and each slab's far face, which DFT holds as they are. r²SCAN+rVV10 in our DFT code (PAW, 480 eV, dipole correction) relaxed up to 6 Å on each side of the interface, and the same atoms of each slab alone, for up to three pairs of endings. The values are those of the pair with the highest work of separation less the cost of its two cuts, which is the potential's less what the bare slabs gain in DFT.", "check_against_measurements": {"summary": "The works were compared with published values for 30 pairs. The 6 pairs of solid elements, whose values rest on estimated surface energies, were 0.27 J/m² off (root mean square), but the 24 of a metal on a carbide, nitride or boride, mostly measured as liquid drops and then raised by 28% (the median by which the solid metals' calculated surface energies exceed their liquids' measured surface tensions), were 1.3 J/m² too high on average, and their differences hardly beat predicting none (1.15 against 1.26 J/m²). The work functions of 41 faces, nearly all of elements, were 0.31 eV off, and 0.11 eV too low on average. Works between other compounds, and the distance, are unchecked. About a fifth of the library was added after this comparison: most of its magnets, ordered alloys and semimetals, every crystal of over 24 atoms, and those with Pr, Nd or a noble gas.", "properties": {"work of separation": {"bar": "missed, with an error in a change of 1.18 J/m², against a bar of 0.45 and 1.44 for predicting no change", "least_change_taken_as_resolved": "1.45 J/m²"}, "contact potential": {"bar": "missed, with an error in a change of 0.41 eV, against a bar of 0.30 and 0.82 for predicting no change", "least_change_taken_as_resolved": "0.45 eV"}}}, "warnings": ["Nothing tests whether the two crystals would react, or whether this interface could be grown. Other faces, endings or oxygen contents can give very different values."], "caution": "Some of these results are doubtful; see the notes after them.", "substrate": {"formula": "Cu2GeTe3", "space_group": "Imm2", "lattice_lengths_A": [4.28, 12.592, 5.886], "face": "(010)", "cells_in_the_ending": 1, "outer_planes_before_relaxing": "CuTe, GeTe at 2.2 Å", "bare_work_function_eV": 4.64}, "film": {"formula": "WP2", "space_group": "Cmc2_1", "lattice_lengths_A": [3.172, 11.144, 4.972], "face": "(111)", "cells_in_the_ending": 1, "outer_planes_before_relaxing": "P, W at 0.4 Å, WP₂ at 1.1 Å, P at 1.4 Å", "note": "The lattice lengths are the unstrained crystal's, and the bare levels the strained film's.", "bare_work_function_eV": 4.67}, "fit": "3 cells of WP₂(111) on 4 of Cu₂GeTe₃(010), with [3-1-2] along [100], in 100.8 Å² and 138 atoms; the film is strained by +2.9% and −3.5% in the plane and −0.1% along its normal", "values": {"work_of_separation_J_per_m2": 1.15, "shortest_distance_across_A": 2.21, "contact_potential_eV": 0.03}, "standard_errors": {}, "definitions": {"work_of_separation_J_per_m2": "The energy to part the interface into two relaxed slabs, with the film still strained.", "shortest_distance_across_A": "The shortest distance between an atom of the substrate and one of the film.", "contact_potential_eV": "The film's work function less the substrate's, on the bare faces that join."}, "search": ["the learned potential PET-MAD, with D3's dispersion, relaxed 32 placings, and has a work of separation of 1.25 J/m² for this one", "Cu₂GeTe₃ ends, before relaxing and in one cell of its face, in CuTe, GeTe at 2.2 Å", "WP₂ ends, before relaxing and in one cell of its face, in P, W at 0.4 Å, WP₂ at 1.1 Å, P at 1.4 Å"], "other_endings": [], "bonding": "shortest distance across 2.21 Å (P–Cu, the film's atom first); contacts within 1.17 times their covalent radii and 0.7 Å of both atoms' shortest: P–Cu 4.0 per nm² at 2.21–2.34 Å, W–Te 6.0 per nm² at 2.71–2.99 Å, W–Cu 2.0 per nm² at 2.83–2.91 Å, P–Te 2.0 per nm² at 2.86 Å", "structure": {"cell_A": [[-8.56, 0.0, 0.0], [-4.28, -11.772, 0.0], [0.0, 0.0, 38.4]], "symbols": "Te Cu Ge Te Cu Te Te Cu Ge Te Cu Te Te Cu Ge Te Cu Te Te Cu Ge Te Cu Te Te Cu Ge Te Cu Te Te Cu Ge Te Cu Te Te Cu Ge Te Cu Te Te Cu Ge Te Cu Te P W P P W P P W P P W P P W P P W P P W P P W P P W P P W P P W P P W P P W P P W P P W P P W P P W P P W P P W P P W P P W P P W P P W P P W P P W P P W P P W P P W P P W P P W P", "substrate_atoms": 48, "positions_from_the_learned_potential_A": [[-6.43, -1.52, 7.02], [-8.56, -6.29, 7.7], [-6.42, -2.75, 9.27], [-8.56, -4.39, 9.32], [-8.56, -5.87, 11.4], [-6.42, -1.35, 11.47], [-8.55, -4.24, 13.42], [-6.41, -2.88, 13.51], [-8.49, -5.77, 15.5], [-6.46, -1.48, 15.67], [-6.67, -3.01, 17.68], [-4.23, -3.88, 18.26], [-2.15, -1.52, 7.02], [-4.28, -6.29, 7.7], [-2.14, -2.75, 9.27], [-4.28, -4.39, 9.32], [-4.28, -5.87, 11.4], [-2.14, -1.35, 11.47], [-4.29, -4.25, 13.38], [-2.15, -2.88, 13.58], [-4.13, -5.55, 15.67], [-2.32, -1.44, 15.84], [-2.58, -1.65, 18.43], [-8.94, -4.35, 17.68], [-6.43, -7.41, 7.02], [-4.28, -0.4, 7.7], [-6.42, -8.64, 9.27], [-8.56, -10.28, 9.32], [-8.56, -11.76, 11.4], [-6.42, -7.24, 11.47], [-8.52, -10.36, 13.55], [-6.46, -8.87, 13.45], [-8.67, -11.34, 16.05], [-6.26, -7.32, 15.48], [-5.95, -8.56, 17.75], [-3.86, -9.93, 17.61], [-10.71, -7.41, 7.02], [-8.56, -0.4, 7.7], [-10.7, -8.64, 9.27], [-4.28, -10.28, 9.32], [-4.28, -11.76, 11.4], [-10.7, -7.24, 11.47], [-4.32, -10.26, 13.45], [-10.66, -9.07, 13.26], [-4.39, -11.7, 15.64], [-10.63, -7.29, 15.12], [-10.76, -8.02, 17.45], [-8.34, -8.14, 18.42], [-4.68, -1.99, 31.38], [-6.99, -2.48, 31.0], [-10.55, -8.66, 31.17], [-9.09, -11.57, 31.1], [-11.31, -10.86, 30.32], [-8.65, -0.9, 30.17], [-6.27, -2.66, 28.82], [-8.68, -10.89, 28.63], [-3.51, -1.5, 28.61], [-6.36, -0.53, 28.38], [-4.33, -11.59, 27.8], [-10.28, -9.44, 27.43], [-7.88, -11.11, 26.28], [-10.26, -11.54, 26.05], [-5.11, -2.16, 26.02], [-7.97, -1.15, 25.8], [-1.68, -0.45, 25.21], [-11.9, -10.08, 24.84], [-5.23, -0.0, 23.68], [-7.6, -0.4, 23.46], [-6.74, -2.8, 23.46], [-9.59, -9.67, 23.22], [-3.29, -1.08, 22.64], [-4.95, -2.86, 22.3], [-6.88, -0.61, 20.94], [-9.23, -8.89, 20.91], [-8.34, -11.32, 20.66], [-11.2, -10.21, 20.62], [-4.88, -1.84, 20.2], [-6.46, -11.46, 19.55], [-4.68, -9.84, 31.38], [-6.99, -10.33, 31.0], [-6.27, -4.74, 31.17], [-4.81, -7.65, 31.1], [-7.03, -6.94, 30.32], [-8.65, -8.75, 30.17], [-6.27, -10.5, 28.82], [-4.4, -6.96, 28.63], [-3.51, -9.35, 28.61], [-6.36, -8.37, 28.38], [-8.61, -7.66, 27.8], [-6.0, -5.51, 27.43], [-3.6, -7.18, 26.28], [-5.98, -7.61, 26.05], [-5.11, -10.01, 26.02], [-7.97, -9.0, 25.8], [-10.24, -8.3, 25.21], [-7.61, -6.16, 24.85], [-5.23, -7.84, 23.7], [-7.61, -8.25, 23.47], [-6.76, -10.66, 23.45], [-5.29, -5.73, 23.2], [-3.29, -8.94, 22.64], [-4.97, -10.72, 22.3], [-6.81, -8.46, 21.13], [-4.93, -4.94, 20.89], [-4.11, -7.41, 20.64], [-6.84, -6.31, 20.6], [-4.95, -9.7, 20.13], [-10.79, -7.45, 19.6], [-8.96, -5.91, 31.38], [-2.71, -6.4, 31.0], [-1.99, -0.82, 31.17], [-9.09, -3.72, 31.1], [-2.75, -3.01, 30.32], [-4.37, -4.82, 30.17], [-10.55, -6.58, 28.82], [-8.68, -3.04, 28.63], [-7.79, -5.43, 28.61], [-2.08, -4.45, 28.38], [-4.33, -3.74, 27.8], [-1.72, -1.59, 27.43], [-7.88, -3.26, 26.28], [-1.7, -3.69, 26.05], [-9.39, -6.08, 26.02], [-3.69, -5.08, 25.8], [-5.96, -4.38, 25.21], [-3.33, -2.24, 24.84], [-9.5, -3.93, 23.71], [-3.31, -4.33, 23.43], [-2.47, -6.74, 23.43], [-1.02, -1.81, 23.22], [-7.55, -5.02, 22.64], [-9.23, -6.81, 22.29], [-2.52, -4.61, 21.02], [-0.7, -1.06, 20.98], [-8.44, -3.49, 20.83], [-2.59, -2.45, 20.64], [-9.11, -5.8, 20.06], [-6.56, -3.47, 19.85]], "relaxed_positions_A": [[-6.43, -1.52, 7.02], [-8.56, -6.29, 7.7], [-6.42, -2.75, 9.27], [-8.56, -4.39, 9.32], [-8.56, -5.87, 11.4], [-6.42, -1.35, 11.47], [-8.56, -4.22, 13.39], [-6.42, -2.87, 13.5], [-8.48, -5.74, 15.5], [-6.45, -1.49, 15.66], [-6.6, -3.04, 17.65], [-4.23, -4.0, 18.23], [-2.15, -1.52, 7.02], [-4.28, -6.29, 7.7], [-2.14, -2.75, 9.27], [-4.28, -4.39, 9.32], [-4.28, -5.87, 11.4], [-2.14, -1.35, 11.47], [-4.31, -4.25, 13.38], [-2.17, -2.88, 13.56], [-4.11, -5.53, 15.67], [-2.33, -1.46, 15.8], [-2.61, -1.73, 18.44], [-8.89, -4.32, 17.69], [-6.43, -7.41, 7.02], [-4.28, -0.4, 7.7], [-6.42, -8.64, 9.27], [-8.56, -10.28, 9.32], [-8.56, -11.76, 11.4], [-6.42, -7.24, 11.47], [-8.53, -10.35, 13.52], [-6.46, -8.88, 13.43], [-8.66, -11.33, 16.02], [-6.24, -7.34, 15.47], [-5.92, -8.5, 17.77], [-3.84, -9.89, 17.67], [-10.71, -7.41, 7.02], [-8.56, -0.4, 7.7], [-10.7, -8.64, 9.27], [-4.28, -10.28, 9.32], [-4.28, -11.76, 11.4], [-10.7, -7.24, 11.47], [-4.32, -10.25, 13.45], [-10.67, -9.06, 13.25], [-4.39, -11.68, 15.66], [-10.62, -7.29, 15.11], [-10.7, -8.05, 17.44], [-8.32, -8.2, 18.41], [-4.67, -1.99, 31.43], [-6.98, -2.48, 31.05], [-10.54, -8.66, 31.22], [-9.07, -11.57, 31.14], [-11.3, -10.86, 30.36], [-8.64, -0.9, 30.21], [-6.26, -2.66, 28.87], [-8.67, -10.89, 28.68], [-3.5, -1.5, 28.66], [-6.34, -0.53, 28.43], [-4.32, -11.59, 27.84], [-10.27, -9.44, 27.48], [-7.87, -11.11, 26.33], [-10.25, -11.54, 26.09], [-5.1, -2.16, 26.07], [-7.96, -1.15, 25.84], [-1.67, -0.45, 25.26], [-11.89, -10.09, 24.88], [-5.22, -0.0, 23.71], [-7.6, -0.4, 23.48], [-6.74, -2.82, 23.48], [-9.59, -9.66, 23.24], [-3.28, -1.1, 22.67], [-4.96, -2.89, 22.3], [-6.86, -0.63, 21.01], [-9.24, -8.88, 20.92], [-8.37, -11.36, 20.59], [-11.19, -10.25, 20.66], [-4.92, -1.87, 20.21], [-6.42, -11.49, 19.54], [-4.67, -9.84, 31.43], [-6.98, -10.33, 31.05], [-6.26, -4.74, 31.22], [-4.79, -7.65, 31.14], [-7.02, -6.94, 30.36], [-8.64, -8.75, 30.21], [-6.26, -10.51, 28.87], [-4.39, -6.96, 28.68], [-3.5, -9.35, 28.66], [-6.34, -8.37, 28.43], [-8.6, -7.66, 27.84], [-5.99, -5.51, 27.48], [-3.59, -7.18, 26.33], [-5.97, -7.61, 26.09], [-5.1, -10.01, 26.07], [-7.96, -9.0, 25.84], [-10.23, -8.3, 25.26], [-7.61, -6.16, 24.88], [-5.22, -7.84, 23.73], [-7.6, -8.25, 23.5], [-6.75, -10.66, 23.47], [-5.29, -5.73, 23.22], [-3.29, -8.96, 22.66], [-4.97, -10.75, 22.3], [-6.82, -8.5, 21.16], [-4.97, -4.96, 20.88], [-4.13, -7.41, 20.64], [-6.87, -6.36, 20.62], [-4.94, -9.71, 20.14], [-10.81, -7.46, 19.6], [-8.95, -5.91, 31.43], [-2.7, -6.4, 31.05], [-1.98, -0.82, 31.22], [-9.07, -3.72, 31.14], [-2.74, -3.01, 30.36], [-4.36, -4.82, 30.21], [-10.54, -6.58, 28.87], [-8.67, -3.04, 28.68], [-7.78, -5.43, 28.66], [-2.06, -4.45, 28.43], [-4.32, -3.74, 27.84], [-1.71, -1.59, 27.48], [-7.87, -3.26, 26.33], [-1.69, -3.69, 26.09], [-9.38, -6.08, 26.07], [-3.68, -5.08, 25.84], [-5.95, -4.38, 25.26], [-3.33, -2.24, 24.87], [-9.49, -3.93, 23.74], [-3.3, -4.34, 23.47], [-2.46, -6.74, 23.46], [-1.02, -1.81, 23.25], [-7.56, -5.05, 22.66], [-9.23, -6.83, 22.3], [-2.53, -4.62, 21.06], [-0.71, -1.07, 20.97], [-8.44, -3.49, 20.83], [-2.63, -2.46, 20.66], [-9.12, -5.84, 20.07], [-6.56, -3.48, 19.81]], "largest_force_eV_per_A": 0.049}, "notes_on_the_results": {"warnings": ["The joined cell has rearranged, moving an atom of Te in Cu₂GeTe₃ by 2.1 Å, and another search could end elsewhere."]}, "run_times": ["structure search with the learned potential PET-MAD and D3 (138 atoms): 296 s on 16 vCPUs (AMD EPYC).", "r²SCAN+rVV10 relaxation of a slab in our DFT code, 3 runs (48 to 138 atoms): 66 to 540 s each on 16 vCPUs (AMD EPYC, Intel Xeon).", "r²SCAN+rVV10 single point of a slab in our DFT code, 3 runs (48 to 138 atoms): 81 to 696 s each on 16 vCPUs (AMD EPYC)."]}